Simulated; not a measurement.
{"material": "amorphous SiO₂/largely crystalline HfO₂ with an oxide layer of 50% Mo and 50% Ti", "family": "dipole layers between amorphous silica and largely crystalline hafnia", "design": {"dopant": "Mo", "codopant": "Ti", "share": 50}, "added_cations_1e14_per_cm2": {"Mo": 3.63, "Ti": 3.63}, "method": "Learned potentials made this structure. NEP89 quenched the two films, and PET-MAD relaxed them, and then, with every mass set to 25 u, melted the middle of the stack at 5000 K, held it at 3200 K for 4.5 ps, cooled it to 1400 K in 9 ps and then to 100 K, and relaxed it. r²SCAN at 500 eV (PAW, Γ point, dipole correction) then relaxed it for up to 12 steps, towards 0.12 eV/Å. Atoms tagged 0 stayed where the potentials put them, and those tagged 2 moved as one body. The undoped stacks' and crystalline oxides' values were calculated beforehand in the DFT code, with the same PAW files. A threshold shift is the vacuum step of a blank, which is the same stack with a layer of HfO₂, less this stack's.", "check_against_measurements": "This method missed its check: for six elements, differences between mean shifts were 0.32 V off, where 0.25 was allowed and predicting no change gives 0.44. That supports a large change's direction, and not its size. The other quantities are unchecked. No measured shift was compared for Mo. Measured with Ti alone, in other stacks: about +0.25 V for 1 nm of its oxide (Maeng et al., Applied Physics Letters 96, 082905, 2010).", "limits": "There is no silicon channel, gate metal or fixed charge, and the layer was put at the interface by hand. The potentials have no explicit long-range electrostatics. PET-MAD's energies favour large dipoles more than r²SCAN's do, so it probably exaggerates differences between layers. The slab's free faces can set its gap. The melt's height is fixed by an assumed volume for each oxide, which the added thickness mostly repeats.", "note": "This is one small glass. Its step scatters from glass to glass by 0.6 to 1.2 V, depending on the layer, so only the mean of many is a prediction. A state's shares are as the DFT code divides it among the atoms, and another division would give other shares.", "zero_of_the_shifts": "The blank only adds HfO₂ to HfO₂, which should shift nothing, yet its vacuum step lies 0.26 ± 0.05 V from that of the stack with no layer, for an unknown cause. So the zero of these shifts is unsure by about that much, and those from the blank were mostly more negative than the measured ones.", "threshold_shift_of_all_cells_V": {"mean": -0.268, "standard_error": 0.067, "cells": 127, "mean_from_the_stack_with_no_layer": -0.002}, "r2SCAN": {"vacuum_step_hafnia_less_silica_eV": -0.779, "slab_gap_eV": 1.954, "highest_filled_state_shares": {"O": 0.94, "Si": 0.0, "Hf": 0.06, "Mo": 0.0, "Ti": 0.0}, "lowest_empty_state_shares": {"O": 0.4, "Si": 0.01, "Hf": 0.02, "Mo": 0.55, "Ti": 0.03}, "threshold_shift_V": -1.083, "largest_force_left_eV_per_angstrom": 0.063, "dopants": {"Mo": {"effective_coordination_number": 3.99, "oxygen_bond_angstrom": 1.791, "share_of_its_oxygens_on_Si": 0.12, "share_of_its_oxygens_on_Hf": 0.5}, "Ti": {"effective_coordination_number": 4.36, "oxygen_bond_angstrom": 1.868, "share_of_its_oxygens_on_Si": 0.12, "share_of_its_oxygens_on_Hf": 0.62}}, "Si_O_Si_bridges": 46, "oxygens_on_one_Si": 4, "O_O_bonds": 0}, "structure_from_the_learned_potentials": {"cell_angstrom": [10.5, 10.5, 30.0], "elements": "O O O O Si O Si O O O O O Si O O Si Si Si O Si Si O O O Si O Si O O Si O O O Si O O O O O Si Si O O Si O O O O O Si Si O O O O O O Si Si O Si O O O Si Si O O Si O O Si O Hf Hf O O O O O O O O O O O O Hf O O Hf Hf O O O Hf Hf O O Hf O Hf Hf O Hf Hf Hf Hf O O Hf O Hf O O O O O O O O O O Hf O O O O Hf Hf Hf Hf O O O O Hf O Hf O O Hf O O O Mo Ti Mo Mo O Ti O O O O O O O O Mo Ti Ti O O O O O O O O O O", "tags": "0100111100100001010001101111000100100000111011001000101111110001101011012121122222111221122212221112111211211122221211112111212221121222222121111111111111111111111111111111", "positions_angstrom": [[7.958, 3.794, 7.745], [5.978, 8.636, 10.286], [5.118, 6.359, 5.445], [9.864, 5.05, 6.194], [2.894, 9.719, 9.63], [0.656, 2.809, 9.682], [3.404, 4.59, 10.976], [8.157, 0.616, 13.004], [9.252, 0.925, 7.896], [0.346, 1.408, 5.763], [4.897, 4.454, 11.517], [6.62, 9.999, 7.759], [1.799, 3.466, 8.707], [5.679, 4.941, 7.534], [5.818, 0.955, 5.586], [0.275, 6.402, 11.833], [1.825, 1.175, 6.441], [5.708, 8.382, 11.918], [1.164, 7.209, 6.652], [4.845, 2.131, 6.136], [5.746, 4.946, 5.901], [6.553, 3.722, 9.775], [6.609, 2.394, 11.92], [1.703, 10.051, 6.446], [0.115, 3.32, 12.176], [4.425, 7.397, 12.252], [7.966, 6.443, 11.913], [7.347, 4.953, 12.068], [5.318, 7.782, 7.774], [0.31, 5.913, 7.226], [3.46, 8.271, 6.1], [2.629, 4.121, 12.343], [8.858, 8.914, 8.925], [5.643, 9.071, 8.708], [2.795, 8.812, 10.952], [2.117, 8.838, 8.525], [7.311, 4.863, 5.436], [4.976, 3.59, 5.384], [1.847, 2.175, 7.729], [2.095, 8.552, 6.926], [9.356, 7.454, 9.505], [0.358, 10.464, 13.906], [7.966, 0.728, 10.289], [9.296, 1.217, 6.267], [9.398, 6.581, 12.682], [3.109, 3.725, 9.629], [4.357, 10.012, 9.026], [9.771, 6.56, 8.251], [8.16, 6.714, 10.313], [6.4, 3.652, 8.218], [5.002, 7.804, 6.174], [8.697, 2.614, 5.691], [0.126, 7.391, 10.529], [8.28, 0.032, 5.717], [10.42, 0.212, 10.123], [9.15, 2.739, 11.768], [3.002, 6.099, 10.565], [9.054, 0.042, 9.255], [8.006, 1.567, 11.706], [5.505, 9.622, 12.943], [6.719, 10.214, 6.121], [3.318, 1.574, 5.863], [5.481, 2.404, 7.647], [1.06, 1.967, 11.926], [0.988, 1.382, 10.419], [8.514, 4.124, 6.248], [2.387, 0.697, 10.017], [6.064, 8.851, 5.497], [6.377, 3.885, 11.345], [6.987, 7.571, 12.478], [1.253, 4.799, 7.958], [2.945, 7.357, 11.609], [6.188, 2.387, 22.792], [5.812, 9.381, 20.057], [7.653, 2.385, 24.184], [6.178, 0.33, 15.417], [9.965, 4.141, 20.95], [0.935, 5.888, 22.795], [0.936, 9.392, 22.792], [0.938, 2.391, 22.801], [8.911, 9.401, 22.594], [3.7, 7.641, 24.551], [4.442, 8.714, 18.372], [0.555, 3.604, 13.72], [2.041, 6.186, 20.229], [6.506, 4.133, 24.614], [3.663, 9.402, 22.595], [4.066, 2.235, 20.346], [1.964, 2.436, 20.114], [3.698, 4.139, 24.561], [5.076, 7.636, 23.085], [7.658, 5.884, 24.183], [2.232, 6.582, 17.637], [1.261, 7.64, 24.604], [8.914, 2.388, 22.602], [5.07, 0.638, 23.084], [8.235, 9.293, 17.147], [3.74, 4.241, 18.73], [6.606, 10.197, 18.134], [10.32, 0.641, 23.086], [7.528, 0.431, 20.491], [3.951, 5.977, 20.466], [9.046, 9.467, 20.484], [6.511, 7.636, 24.61], [0.81, 7.201, 19.139], [2.707, 9.853, 17.897], [7.658, 9.389, 24.181], [6.092, 4.249, 15.38], [7.399, 5.812, 14.953], [2.238, 4.772, 15.387], [2.408, 5.888, 24.181], [6.185, 9.387, 22.795], [2.406, 2.389, 24.189], [8.945, 4.14, 24.558], [9.538, 6.143, 18.622], [1.254, 0.638, 24.613], [5.789, 2.273, 19.199], [3.85, 0.145, 16.211], [9.189, 7.718, 16.165], [1.638, 8.963, 19.229], [8.945, 0.637, 24.559], [10.01, 0.775, 20.946], [4.888, 0.526, 20.995], [5.918, 4.221, 18.615], [6.502, 0.638, 24.61], [4.835, 7.743, 20.971], [3.696, 0.641, 24.557], [1.257, 4.142, 24.616], [10.323, 7.64, 23.082], [5.324, 1.077, 17.376], [8.838, 5.634, 20.44], [10.322, 4.137, 23.09], [7.371, 2.833, 14.824], [8.912, 5.89, 22.598], [8.95, 7.642, 24.551], [3.665, 5.885, 22.598], [2.407, 9.392, 24.179], [3.663, 2.393, 22.603], [5.07, 4.134, 23.089], [10.069, 7.56, 20.861], [6.187, 5.884, 22.799], [8.483, 2.188, 20.577], [7.421, 8.288, 20.268], [5.371, 6.197, 18.946], [7.26, 4.77, 17.198], [0.85, 2.444, 18.722], [5.21, 7.313, 17.308], [1.758, 0.055, 14.81], [8.544, 6.036, 16.359], [9.847, 5.066, 15.977], [4.797, 9.67, 14.698], [8.771, 0.314, 15.978], [2.244, 1.922, 14.885], [4.838, 8.169, 15.585], [0.291, 4.805, 11.451], [4.813, 4.132, 20.949], [6.942, 7.605, 17.224], [5.449, 2.996, 16.826], [7.492, 4.186, 20.02], [2.484, 3.592, 14.139], [2.923, 5.043, 17.245], [7.732, 1.079, 14.719], [3.737, 0.922, 18.67], [1.343, 3.794, 17.717], [1.483, 9.49, 16.228], [9.542, 2.42, 18.855], [3.01, 9.774, 13.832], [4.32, 3.654, 14.312], [1.647, 6.963, 12.541], [1.248, 1.01, 17.823], [4.649, 5.561, 16.503], [9.53, 9.248, 18.558]]}, "structure_after_r2SCAN": {"cell_angstrom": [10.5, 10.5, 30.0], "elements": "O O O O Si O Si O O O O O Si O O Si Si Si O Si Si O O O Si O Si O O Si O O O Si O O O O O Si Si O O Si O O O O O Si Si O O O O O O Si Si O Si O O O Si Si O O Si O O Si O Hf Hf O O O O O O O O O O O O Hf O O Hf Hf O O O Hf Hf O O Hf O Hf Hf O Hf Hf Hf Hf O O Hf O Hf O O O O O O O O O O Hf O O O O Hf Hf Hf Hf O O O O Hf O Hf O O Hf O O O Mo Ti Mo Mo O Ti O O O O O O O O Mo Ti Ti O O O O O O O O O O", "tags": "0100111100100001010001101111000100100000111011001000101111110001101011012121122222111221122212221112111211211122221211112111212221121222222121111111111111111111111111111111", "positions_angstrom": [[7.958, 3.794, 7.745], [5.982, 8.623, 10.271], [5.118, 6.359, 5.445], [9.864, 5.05, 6.194], [2.895, 9.718, 9.632], [0.658, 2.806, 9.675], [3.397, 4.603, 10.933], [8.104, 0.648, 12.983], [9.252, 0.925, 7.896], [0.346, 1.408, 5.763], [4.882, 4.486, 11.491], [6.62, 9.999, 7.759], [1.799, 3.466, 8.707], [5.679, 4.941, 7.534], [5.818, 0.955, 5.586], [0.257, 6.405, 11.812], [1.825, 1.175, 6.441], [5.697, 8.377, 11.898], [1.164, 7.209, 6.652], [4.845, 2.131, 6.136], [5.746, 4.946, 5.901], [6.557, 3.739, 9.77], [6.562, 2.402, 11.893], [1.703, 10.051, 6.446], [0.061, 3.34, 12.095], [4.422, 7.379, 12.231], [7.955, 6.449, 11.914], [7.326, 4.964, 12.07], [5.318, 7.782, 7.774], [0.31, 5.913, 7.226], [3.46, 8.271, 6.1], [2.566, 4.101, 12.238], [8.858, 8.914, 8.925], [5.643, 9.071, 8.708], [2.79, 8.811, 10.951], [2.117, 8.838, 8.525], [7.311, 4.863, 5.436], [4.976, 3.59, 5.384], [1.847, 2.175, 7.729], [2.095, 8.552, 6.926], [9.348, 7.454, 9.503], [0.282, 10.508, 13.846], [7.94, 0.72, 10.268], [9.296, 1.217, 6.267], [9.39, 6.578, 12.677], [3.127, 3.728, 9.589], [4.357, 10.012, 9.026], [9.771, 6.56, 8.251], [8.157, 6.713, 10.311], [6.4, 3.652, 8.218], [5.002, 7.804, 6.174], [8.697, 2.614, 5.691], [0.113, 7.418, 10.528], [8.28, 0.032, 5.717], [10.409, 0.207, 10.108], [9.1, 2.751, 11.685], [3.0, 6.114, 10.516], [9.041, 0.039, 9.25], [7.961, 1.578, 11.675], [5.46, 9.644, 12.874], [6.719, 10.214, 6.121], [3.318, 1.574, 5.863], [5.481, 2.404, 7.647], [1.0, 1.963, 11.912], [0.977, 1.372, 10.412], [8.514, 4.124, 6.248], [2.38, 0.695, 10.019], [6.064, 8.851, 5.497], [6.358, 3.903, 11.337], [6.986, 7.591, 12.47], [1.253, 4.799, 7.958], [2.94, 7.348, 11.59], [5.838, 2.365, 22.679], [5.504, 9.36, 19.967], [7.303, 2.363, 24.072], [5.996, 0.398, 15.336], [9.659, 4.122, 20.834], [0.585, 5.865, 22.682], [0.585, 9.37, 22.679], [0.588, 2.368, 22.688], [8.561, 9.378, 22.481], [3.349, 7.619, 24.438], [4.195, 8.709, 18.263], [0.472, 3.648, 13.637], [1.712, 6.231, 20.094], [6.155, 4.111, 24.501], [3.312, 9.38, 22.482], [3.751, 2.204, 20.237], [1.658, 2.404, 19.929], [3.347, 4.117, 24.448], [4.725, 7.614, 22.972], [7.307, 5.862, 24.07], [1.9, 6.619, 17.504], [0.91, 7.618, 24.491], [8.563, 2.366, 22.489], [4.719, 0.616, 22.971], [7.998, 9.297, 17.064], [3.438, 4.291, 18.612], [6.359, 10.209, 18.033], [9.969, 0.618, 22.974], [7.209, 0.418, 20.394], [3.615, 5.971, 20.361], [8.714, 9.451, 20.403], [6.16, 7.613, 24.497], [0.496, 7.263, 19.002], [2.478, 9.844, 17.787], [7.308, 9.367, 24.068], [5.929, 4.296, 15.344], [7.211, 5.845, 14.967], [2.107, 4.806, 15.266], [2.057, 5.865, 24.068], [5.834, 9.365, 22.682], [2.056, 2.367, 24.076], [8.595, 4.117, 24.445], [9.22, 6.145, 18.491], [0.903, 0.615, 24.5], [5.502, 2.269, 19.123], [3.658, 0.142, 16.091], [9.007, 7.72, 16.144], [1.384, 8.993, 19.113], [8.594, 0.615, 24.446], [9.686, 0.754, 20.832], [4.55, 0.502, 20.88], [5.636, 4.227, 18.552], [6.152, 0.616, 24.497], [4.499, 7.728, 20.861], [3.345, 0.618, 24.444], [0.907, 4.119, 24.503], [9.972, 7.618, 22.969], [5.102, 1.103, 17.288], [8.546, 5.618, 20.344], [9.971, 4.115, 22.977], [7.23, 2.884, 14.818], [8.562, 5.868, 22.485], [8.599, 7.619, 24.438], [3.315, 5.863, 22.485], [2.056, 9.37, 24.066], [3.312, 2.37, 22.49], [4.719, 4.112, 22.976], [9.75, 7.543, 20.742], [5.836, 5.861, 22.686], [8.188, 2.166, 20.455], [7.101, 8.265, 20.175], [5.092, 6.207, 18.872], [7.043, 4.787, 17.194], [0.57, 2.427, 18.523], [5.009, 7.297, 17.241], [1.694, 0.042, 14.74], [8.374, 6.037, 16.39], [9.65, 5.059, 15.936], [4.678, 9.688, 14.604], [8.579, 0.336, 15.935], [2.178, 1.925, 14.766], [4.745, 8.204, 15.491], [0.235, 4.824, 11.367], [4.48, 4.116, 20.827], [6.739, 7.607, 17.202], [5.237, 3.024, 16.763], [7.198, 4.173, 19.953], [2.392, 3.601, 14.048], [2.637, 5.086, 17.134], [7.58, 1.131, 14.674], [3.474, 0.938, 18.532], [1.066, 3.811, 17.565], [1.356, 9.409, 16.094], [9.268, 2.39, 18.72], [2.906, 9.746, 13.717], [4.222, 3.706, 14.227], [1.644, 6.933, 12.514], [1.009, 1.02, 17.588], [4.413, 5.593, 16.437], [9.267, 9.199, 18.49]]}, "run_times": ["melt and quench of 2 cells with the learned potential PET-MAD, 64 runs (172 atoms): 2,129 to 6,232 s each on 4 vCPUs (AMD EPYC, Intel Xeon).", "r²SCAN relaxation, 128 runs (172 atoms): 163 to 1,168 s each on 16 vCPUs (AMD EPYC, Intel Xeon).", "HSE06 single point, 4 runs (172 atoms): 788 to 1,011 s each on 16 vCPUs (AMD EPYC)."]}